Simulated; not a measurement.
{"material": "GaN with Zn on 25% of the cation sites and Zr on 25% of the cation sites, stress-free", "series": ["GaN with 12 X on cation sites and 12 Zr on cation sites, in a cell of 48 formula units, stress-free: the element X changes", "GaN with 12 Zn on cation sites and 12 X on cation sites, in a cell of 48 formula units, stress-free: the element X changes", "GaN with n Zn on cation sites and n Zr on cation sites, in a cell of 48 formula units, stress-free: the number n changes"], "method": "Plane-wave PAW DFT in our DFT code, with static nuclei, in a neutral periodic cell of 48 formula units, Ga24Zn12Zr12N48. Structures were searched with the learned potential PET-MAD, which also proposed the steps, and relaxed on r²SCAN+rVV10's forces at the k-point (¼, ¼, ¼). Values in r²SCAN, PBEsol and LDA are each relaxed again in that functional, on its own lattice, and HSE06's are single points on the r²SCAN+rVV10 structures. Energies, gaps and charges are taken on four k-points that include Γ, after a search for lower electronic states, which also tries spin in the main method, and in the others if the gap is narrow. A gap is between the last filled and the first empty level there, a defect's included. The smooth cutoff is centred at 570 eV, or 510 eV in HSE06. The cell's size and c/a are free, and it keeps its hexagonal shape. The cations are in one fixed quasi-random arrangement. Coordinations are Hoppe's effective ones, with their weighted bond lengths. The dopants' and vacancies' sites aren't searched again in the reversed state, so it can differ in energy. Uniform reversal is a climbing elastic band on which the columns of atoms along c are held in step. The atoms are otherwise free. A barrier is its top over the starting state. That top wasn't tested for a second unstable direction, so a lower way may lie beside it. The polarisation is half the charge that a reversal moves along c, by Berry phases. Those phases, and the images' and the reversed state's energies, are at (¼, ¼, ¼). The steepest slope is the field along c at which the band's own path would run downhill throughout. Nothing is relaxed in a field, so it only estimates the intrinsic coercive field. Real films switch by nuclei and moving walls, at lower fields. The free path holds no atoms, and its barrier depends on the cell's size. It was searched with PET-MAD, on which its way between the saddles rests. The other methods have only the saddle that is highest in the main one.", "known_errors": ["The checks against measurements give mean differences, for r²SCAN+rVV10 unless another method is named. Our marks were set beforehand. A value's is in brackets, and changes between compositions or stresses have to be within 50% of their size, with 80% going the right way.", "The polarisation, against the remanent one of AlScN, AlBN, AlYN, AlGdN, GaScN and ZnMgO films: 7% off on 15 values (mark 10%); the changes are 37% off; 6 of 6 go the right way. This met our marks.", "The steepest slope of a uniform reversal's energy against its polarisation, in stress-free cells, against alloy films' coercive fields: 4.0 times as large on 9 values (mark 50%). This missed our marks. In clamped AlScN it's 6 times. Films switch by nuclei and moving walls.", "That slope's relative changes, against those of coercive fields: the changes are 39% off; 12 of 14 go the right way. This met our marks.", "Barriers have no measured values. Other dopants weren't checked, nor the effects of vacancies.", "VASP's r²SCAN+rVV10 differs by 1% on 6 barriers (of 228 meV per formula unit on average).", "In undoped crystals, on 24 barriers (of 409 meV per formula unit on average), the differences from the RPA are 3% for r²SCAN+rVV10, 4% for r²SCAN, 8% for PBEsol, 4% for LDA and 2% for HSE06.", "The free path is searched twice, the second time harder, and the lower sound one is kept. ", "Our DFT code warns that the Berry phases' mesh is coarse, but 2×2×4 k-points changed 7 polarisations by 0.2% at most.", "Another quasi-random arrangement of the dopants changed 12 uniform barriers by 4% on average, and 19 meV per formula unit at most."], "starting_state": {"r²SCAN+rVV10": {"a_A": 3.318, "c_A": 5.197, "c_over_a": 1.566, "mean_u": 0.3883, "least_and_most_buckling_of_a_column_A": [0.36, 0.68], "volume_per_cation_site_A3": 24.78, "by_element": {"Ga": {"coordination": 3.9, "bond_A": 1.954, "bader_charge_e": 1.65}, "Zn": {"coordination": 3.9, "bond_A": 2.036, "bader_charge_e": 1.1}, "Zr": {"coordination": 3.9, "bond_A": 2.072, "bader_charge_e": 2.3}, "N": {"coordination": 3.9, "bond_A": 2.002, "bader_charge_e": -1.67}}}, "gap_eV": {"r²SCAN+rVV10": 1.8, "HSE06": 2.61}}, "uniform_reversal": {"by the layered hexagonal structure": {"motion": "Each buckled layer flattens, and buckles the other way.", "barrier_meV_per_formula_unit": {"r²SCAN+rVV10": 192.1, "r²SCAN": 200.0, "PBEsol": 175.3, "LDA": 181.5, "HSE06": 191.2}, "polarisation_uC_per_cm2": {"r²SCAN+rVV10": 111.9, "r²SCAN": 112.2, "PBEsol": 111.7, "LDA": 112.3}, "steepest_slope_as_a_field_there_and_back_MV_per_cm": {"r²SCAN+rVV10": [17.8, 18.4], "r²SCAN": [17.6, 18.6], "PBEsol": [16.3, 16.9], "LDA": [17.6, 18.2]}, "reversed_state's_energy_meV_per_formula_unit": {"r²SCAN+rVV10": -2.3, "r²SCAN": -2.1, "PBEsol": -2.5, "LDA": -2.7}, "r²SCAN+rVV10": {"anions'_mean_travel_against_the_cations_A": 1.164, "effective_charge_of_an_anion_over_that_travel_e": -2.97, "images": {"charge_switched_uC_per_cm2": [0.0, 7.4, 17.5, 32.5, 54.2, 81.4, 111.8, 142.8, 170.2, 191.7, 206.4, 216.4, 223.7], "energy_meV_per_formula_unit": [0.0, 7.1, 30.6, 71.6, 124.3, 172.4, 192.2, 172.3, 125.1, 73.2, 31.6, 6.1, -2.3], "largest_force_left_eV_per_A": 0.06}}, "top": {"r²SCAN+rVV10": {"a_A": 3.448, "c_A": 4.683, "c_over_a": 1.358, "mean_u": 0.5005, "least_and_most_buckling_of_a_column_A": [-0.04, 0.01], "volume_per_cation_site_A3": 24.11, "by_element": {"Ga": {"coordination": 3.7, "bond_A": 1.975, "bader_charge_e": 1.67}, "Zn": {"coordination": 3.7, "bond_A": 2.053, "bader_charge_e": 1.12}, "Zr": {"coordination": 4.4, "bond_A": 2.105, "bader_charge_e": 2.31}, "N": {"coordination": 3.9, "bond_A": 2.026, "bader_charge_e": -1.7}}}, "gap_eV": {"r²SCAN+rVV10": 1.38, "HSE06": 2.17}}}}, "lowest_free_path_found": {"search": "PET-MAD relaxed 10 paths, towards 1 reversed state. The one that was kept, by its r²SCAN+rVV10 top, began as the route by the layered hexagonal structure, taken by single columns. It has 13 high summits in PET-MAD, of which r²SCAN+rVV10 refined 1.", "barrier_meV_per_formula_unit": {"r²SCAN+rVV10": 71.4, "r²SCAN": 66.5, "PBEsol": 65.4, "LDA": 70.4, "HSE06": 62.7}, "r²SCAN+rVV10": {"barrier_eV_per_cell": 3.43, "barrier_over_the_lowest_uniform_one": 0.37, "columns_at_the_top": {"under a fifth of the way": 7, "on their way": 2, "over four fifths of the way": 15}}, "top": {"r²SCAN+rVV10": {"a_A": 3.33, "c_A": 5.253, "c_over_a": 1.578, "mean_u": 0.5327, "least_and_most_buckling_of_a_column_A": [-0.69, 0.68], "volume_per_cation_site_A3": 25.22, "by_element": {"Ga": {"coordination": 3.9, "bond_A": 1.953, "bader_charge_e": 1.65}, "Zn": {"coordination": 3.7, "bond_A": 2.023, "bader_charge_e": 1.1}, "Zr": {"coordination": 4.0, "bond_A": 2.074, "bader_charge_e": 2.31}, "N": {"coordination": 3.8, "bond_A": 1.999, "bader_charge_e": -1.68}}}, "gap_eV": {"r²SCAN+rVV10": 1.69, "HSE06": 2.51}}}, "changes": {"from": "GaN, stress-free", "the barrier to uniform reversal by the layered hexagonal structure, in meV per formula unit": {"r²SCAN+rVV10": -298.1, "r²SCAN": -295.4, "PBEsol": -292.8, "LDA": -305.5, "HSE06": -298.5, "methods_agree_on_the_sign": "yes"}, "the barrier on the lowest free path found, in meV per formula unit": {"r²SCAN+rVV10": -54.8, "r²SCAN": -53.5, "PBEsol": -53.1, "LDA": -56.2, "HSE06": -53.7, "methods_agree_on_the_sign": "yes"}, "the polarisation that reverses by the layered hexagonal structure, in μC/cm²": {"r²SCAN+rVV10": -22.3, "r²SCAN": -21.3, "PBEsol": -22.0, "LDA": -24.3, "methods_agree_on_the_sign": "yes"}}, "r²SCAN+rVV10_structure_at_the_top_by_the_layered_hexagonal_structure": {"cell_A": [[10.344, 0.0, 0.0], [0.0, 11.944, 0.0], [0.0, 0.0, 9.367]], "fractional_positions": {"Ga": "0.9970 0.0100 0.9933; 0.1624 0.2446 0.9813; 0.9943 0.0058 0.4518; 0.1616 0.2477 0.4622; 0.0058 0.1696 0.7197; 0.1664 0.4082 0.7264; 0.0006 0.6683 0.2226; 0.9981 0.4965 0.4719; 0.9966 0.6584 0.7193; 0.3301 0.1652 0.2320; 0.4968 0.4100 0.2181; 0.5002 0.2471 0.4843; 0.4965 0.9253 0.2169; 0.4983 0.9391 0.7266; 0.8356 0.2446 0.9608; 0.6723 0.0001 0.4748; 0.8359 0.2443 0.4853; 0.6672 0.1707 0.7226; 0.8343 0.4132 0.7183; 0.6657 0.4937 0.9577; 0.8359 0.9142 0.2155; 0.6678 0.4931 0.4893; 0.8354 0.7501 0.4748; 0.6796 0.6592 0.7259", "Zn": "0.0048 0.1645 0.2242; 0.1708 0.4087 0.2159; 0.1699 0.9270 0.2236; 0.1657 0.9348 0.7197; 0.3257 0.0069 0.9662; 0.3311 0.0090 0.4767; 0.3252 0.1652 0.7096; 0.4988 0.4170 0.7281; 0.3333 0.4964 0.9647; 0.3287 0.6596 0.7216; 0.6706 0.0008 0.9715; 0.8360 0.7538 0.9695", "Zr": "0.0038 0.4963 0.9714; 0.1612 0.7642 0.9583; 0.1585 0.7601 0.4830; 0.4917 0.2499 0.9557; 0.5055 0.7565 0.9525; 0.3315 0.6620 0.2152; 0.3317 0.4877 0.4810; 0.5068 0.7570 0.4896; 0.6664 0.1597 0.2225; 0.8320 0.4106 0.2315; 0.6750 0.6641 0.2176; 0.8385 0.9212 0.7331", "N": "0.9907 0.9988 0.2230; 0.1672 0.2455 0.2279; 0.9962 0.1664 0.4876; 0.1522 0.4130 0.4784; 0.9968 0.0100 0.7218; 0.1628 0.2519 0.7159; 0.9969 0.1703 0.9566; 0.1704 0.4081 0.9634; 0.0002 0.5059 0.2151; 0.1598 0.7476 0.2201; 0.9919 0.6585 0.4722; 0.1529 0.9249 0.4706; 0.9966 0.4954 0.7281; 0.1583 0.7445 0.7195; 0.9969 0.6681 0.9699; 0.1541 0.9293 0.9723; 0.3411 0.0028 0.2309; 0.4974 0.2491 0.2169; 0.3344 0.1817 0.4588; 0.5124 0.4088 0.4636; 0.3362 0.0008 0.7124; 0.5061 0.2486 0.7260; 0.3226 0.1712 0.9846; 0.5040 0.4233 0.9825; 0.3373 0.4932 0.2354; 0.5062 0.7587 0.2200; 0.3340 0.6680 0.4589; 0.5110 0.9222 0.4806; 0.3275 0.4953 0.7097; 0.5137 0.7441 0.7216; 0.3347 0.6704 0.9855; 0.5010 0.9239 0.9631; 0.6685 0.9860 0.2340; 0.8375 0.2440 0.2264; 0.6688 0.1672 0.4671; 0.8341 0.4134 0.4714; 0.6656 0.0110 0.7121; 0.8303 0.2527 0.7201; 0.6736 0.1681 0.9794; 0.8266 0.4090 0.9789; 0.6584 0.4928 0.2263; 0.8443 0.7524 0.2357; 0.6743 0.6585 0.4651; 0.8344 0.9144 0.4769; 0.6751 0.4991 0.7214; 0.8368 0.7401 0.7093; 0.6745 0.6574 0.9794; 0.8383 0.9188 0.9699"}}, "run_times": ["one route's r²SCAN+rVV10 relaxations and elastic bands in our DFT code, with starts and steps from PET-MAD (96 atoms): 896 s on 4 vCPUs (AMD EPYC).", "a search for paths with PET-MAD, and its r²SCAN+rVV10 saddles in our DFT code (96 atoms): 2,486 s on 8 vCPUs (AMD EPYC).", "a search for paths with PET-MAD, and its r²SCAN+rVV10 saddles in our DFT code (96 atoms): 3,524 s on 16 vCPUs (AMD EPYC).", "r²SCAN+rVV10 single points in our DFT code, with a search for lower electronic states and Bader charges (96 atoms): 629 s on 8 vCPUs (AMD EPYC).", "the phases, bands and saddle relaxed again in r²SCAN, in our DFT code, with steps from PET-MAD (96 atoms): 763 s on 8 vCPUs (AMD EPYC).", "r²SCAN single points in our DFT code, with a search for lower electronic states (96 atoms): 306 s on 16 vCPUs (AMD EPYC).", "the phases, bands and saddle relaxed again in PBEsol, in our DFT code, with steps from PET-MAD (96 atoms): 600 s on 8 vCPUs (AMD EPYC).", "PBEsol single points in our DFT code, with a search for lower electronic states (96 atoms): 259 s on 16 vCPUs (Intel Xeon).", "the phases, bands and saddle relaxed again in LDA, in our DFT code, with steps from PET-MAD (96 atoms): 846 s on 8 vCPUs (AMD EPYC).", "LDA single points in our DFT code, with a search for lower electronic states (96 atoms): 58 s on 16 vCPUs (AMD EPYC).", "HSE06 single points in our DFT code, with a search for lower electronic states (96 atoms): 91 s on one H200.", "r²SCAN+rVV10 single points in our DFT code, with a search for lower electronic states and Berry phases (96 atoms): 415 s on 8 vCPUs (AMD EPYC).", "r²SCAN single points in our DFT code, with a search for lower electronic states and Berry phases (96 atoms): 375 s on 16 vCPUs (AMD EPYC).", "PBEsol single points in our DFT code, with a search for lower electronic states and Berry phases (96 atoms): 116 s on 16 vCPUs (AMD EPYC).", "LDA single points in our DFT code, with a search for lower electronic states and Berry phases (96 atoms): 97 s on 16 vCPUs (AMD EPYC)."]}